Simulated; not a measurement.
{"formula": "K2FePt2O6", "space_group": "C2/m", "property": "effective masses", "method": {"name": "r²SCAN+U without spin–orbit coupling or phonons, as the bare bands' conductivity masses, averaged over each edge's carriers at 300 K", "program": "The DFT code and BoltzTraP2 26.3.1"}, "notes": ["A carrier's mass is the harmonic mean over directions.", "The distance to the next band is the least at one k-point, among the states within 0.1 eV of the edge.", "Spin–orbit coupling on its heavy atoms can change the masses markedly.", "The moments are held in their order, which a real crystal may have lost at 300 K. Another order, even of nearly the same energy, can halve or double a heavy mass.", "Values are capped at 50 mₑ. A heavier mass is only rough, and the interpolation's noise can make it far too light.", "These masses can depend strongly on the U, and with the same U two codes differed by a quarter in one of our tests. Real carriers in such a crystal may hop as small polarons, which are left out.", "The remaining notes are on the crystal's structure and ground state.", "In our tests on oxides, the gap in r²SCAN with a U missed measured ones by 0.5 eV on average, and was about as often too wide as too narrow.", "r²SCAN+U can choose the wrong magnetic order, or give one to a crystal that really has none."], "caution": "Some of these results are doubtful; see the notes after them.", "values": {"electron_mass_mₑ": 1.9, "electron_masses_by_direction_mₑ": {"at 16° from [10−1]": 1.3, "along b": 1.6, "at 9° from [101]": 5.8}, "electron_density_of_states_mass_mₑ": 3.4, "effective_density_of_conduction_states_at_300_K_per_cm3": 1.6e+20, "distance_to_the_next_conduction_band_of_its_spin_eV": 0.06, "hole_mass_mₑ": "over 50", "hole_masses_by_direction_mₑ": {"along a": 20, "along b": "over 50", "normal to the ab plane": "over 50"}, "hole_density_of_states_mass_mₑ": 23, "effective_density_of_valence_states_at_300_K_per_cm3": 2.7e+21, "distance_to_the_next_valence_band_of_its_spin_eV": 0.79}, "structure": {"cell": {"a": 5.449, "b": 9.471, "c": 6.215, "beta": 106.22}, "sites": [["K", "4g", 0, 0.1631, 0], ["Fe", "2c", 0, 0, 0.5], ["Pt", "4h", 0, 0.3341, 0.5], ["O", "4i", 0.2944, 0, 0.3311], ["O", "8j", 0.2249, 0.1726, 0.6664]], "relaxed_in": "r²SCAN+U (U = 2.5 eV on Fe)", "starting_structure": "a calculated one from the Alexandria database"}, "ground_state": {"method": "r²SCAN+U", "program": "dft", "energy_above_hull_meV_per_atom": 39, "magnetic_order": "antiferromagnetic"}, "notes_on_the_results": {"notes": ["Holes: 20.1 mₑ along a, 130 along b and 1100 normal to the ab plane, with a harmonic mean of 51. Their density-of-states mass, with all bands and valleys, is 22.5 mₑ. At the edge's own wavevector, the next band of its spin lies 0.94 eV lower. Among the states within 0.1 eV of the edge, that vertical distance falls to about 0.79 eV.", "The magnetic cell is twice as large as the crystal's primitive cell. That folds the bands, so the next band can be the same one, brought from another wavevector."], "on_the_method": {"known_error": "We have no test on magnets or on bands as narrow as its holes', whose masses depend strongly on the functional and the U, and whose real carriers often hop as small polarons."}}, "run_times": {"this_property": ["r²SCAN+U single point with band energies, 7 runs (22 atoms, 147 k-points, spin-polarised): from 23 s (bands at 2 k-points) to 4.6 min (bands at 320 k-points) on 16 vCPUs (Intel Xeon), summing to 11 min.", "BoltzTraP2, band interpolation and Boltzmann transport (22 atoms, 10 bands, 613 irreducible k-points): 37 s on 4 vCPUs (Intel Xeon).", "Together these used 3.0 vCPU-hours."]}}